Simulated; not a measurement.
{"formula": "Na2CdSnBr6", "space_group": "R3", "property": "effective masses", "method": {"name": "r²SCAN+rVV10 without spin–orbit coupling or phonons, as the bare bands' conductivity masses, averaged over each edge's carriers at 300 K", "program": "The DFT code and BoltzTraP2 26.3.1", "known_error": "In our tests against HSE06 with spin–orbit coupling, r²SCAN's mean masses were 8% off for the electrons of 12 semiconductors and 13% off for the holes of nine, which were mostly too light."}, "notes": ["A carrier's mass is the harmonic mean over directions.", "The distance to the next band is the least at one k-point, among the states within 0.1 eV of the edge.", "Spin–orbit coupling on its heavy atoms can change the masses markedly.", "Coordinates of k are in the reciprocal axes of the conventional cell.", "The remaining notes are on the crystal's structure and ground state.", "The gap of a halide in r²SCAN+rVV10 is typically 25 to 35% too narrow, by our tests."], "structure": {"cell": {"a": 7.255, "c": 19.73}, "sites": [["Na", "3a", 0, 0, 0], ["Na", "3a", 0, 0, 0.4954], ["Cd", "3a", 0, 0, 0.6904], ["Sn", "3a", 0, 0, 0.1927], ["Br", "9b", 0.021, 0.3356, 0.7607], ["Br", "9b", 0.0325, 0.669, 0.2655]], "relaxed_in": "r²SCAN+rVV10", "starting_structure": "a calculated one from the Alexandria database"}, "values": {"electron_mass_mₑ": 0.74, "electron_masses_by_direction_mₑ": {"in the ab plane": 0.86, "along c": 0.57}, "electron_density_of_states_mass_mₑ": 1.6, "effective_density_of_conduction_states_at_300_K_per_cm3": 5.2e+19, "conduction_bottom_at": "zone-boundary point k = (0.5, 0, 0.5)", "distance_to_the_next_conduction_band_eV": 1.26, "hole_mass_mₑ": 1.9, "hole_masses_by_direction_mₑ": {"in the ab plane": 2.2, "along c": 1.4}, "hole_density_of_states_mass_mₑ": 4.5, "effective_density_of_valence_states_at_300_K_per_cm3": 2.4e+20, "valence_top_at": "zone-boundary point k = (0, 0.5, 1)", "distance_to_the_next_valence_band_eV": 1.15}, "ground_state": {"method": "r²SCAN+rVV10", "program": "dft", "energy_above_hull_meV_per_atom": 39, "magnetic_order": "none"}, "run_times": {"this_property": ["r²SCAN+rVV10 single point with band energies, 5 runs (10 atoms, 50 k-points): from 8 s (bands at 40 k-points) to 29 s (bands at 320 k-points) on 16 vCPUs (Intel Xeon), summing to 94 s.", "BoltzTraP2, band interpolation and Boltzmann transport (10 atoms, 2 bands, 544 irreducible k-points): 4 s on 4 vCPUs (AMD EPYC).", "Together these used 25 vCPU-minutes."]}}